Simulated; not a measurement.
{"formula": "K4AuBrCl2", "space_group": "P2/m", "property": "effective masses", "method": {"name": "r²SCAN+rVV10 without spin–orbit coupling or phonons, as the bare bands' conductivity masses, averaged over each edge's carriers at 300 K", "program": "The DFT code and BoltzTraP2 26.3.1", "known_error": "In our tests against HSE06 with spin–orbit coupling, r²SCAN's mean masses were 8% off for the electrons of 12 semiconductors and 13% off for the holes of nine, which were mostly too light."}, "notes": ["A carrier's mass is the harmonic mean over directions.", "The distance to the next band is the least at one k-point, among the states within 0.1 eV of the edge.", "Spin–orbit coupling on its heavy atoms can change the masses markedly.", "Values are capped at 50 mₑ. A heavier mass is only rough, and the interpolation's noise can make it far too light.", "Coordinates of k are in the reciprocal axes of the conventional cell.", "The remaining notes are on the crystal's structure and ground state.", "In our tests on compounds of Rh, Ir, Pd, Pt or Au with oxygen or a halogen, the gap in r²SCAN+rVV10 was typically 30 to 50% narrower than HSE06's, which may itself be too wide.", "With spin–orbit coupling a gap in r²SCAN+rVV10 is usually too narrow, so it needn't be nearer the real one than the gap without."], "values": {"electron_mass_mₑ": 0.64, "electron_masses_by_direction_mₑ": {"along b": 0.3, "at 19° from a": 1.1, "at 19° from the normal to the ab plane": 2.5}, "electron_density_of_states_mass_mₑ": 0.88, "effective_density_of_conduction_states_at_300_K_per_cm3": 2.1e+19, "conduction_bottom_at": "zone-boundary point k = (0, 0.5, 0)", "distance_to_the_next_conduction_band_eV": 1.02, "hole_mass_mₑ": 2.1, "hole_masses_by_direction_mₑ": {"along b": 0.77, "at 4° from a": 7.9, "at 4° from the normal to the ab plane": "over 50"}, "hole_density_of_states_mass_mₑ": 4.0, "effective_density_of_valence_states_at_300_K_per_cm3": 2e+20, "valence_top_at": "zone-boundary point k = (0, 0.5, 0)", "distance_to_the_next_valence_band_eV": 0.96}, "structure": {"cell": {"a": 7.826, "b": 4.493, "c": 7.88, "beta": 109.15}, "sites": [["K", "2m", 0.2468, 0, 0.7365], ["K", "2n", 0.2569, 0.5, 0.2653], ["Au", "1a", 0, 0, 0], ["Br", "1e", 0.5, 0.5, 0], ["Cl", "1f", 0, 0.5, 0.5], ["Cl", "1g", 0.5, 0, 0.5]], "relaxed_in": "r²SCAN+rVV10", "starting_structure": "a calculated one from the Alexandria database"}, "ground_state": {"method": "r²SCAN+rVV10", "program": "dft", "energy_above_hull_meV_per_atom": 41, "magnetic_order": "none"}, "notes_on_the_results": {"notes": ["Holes, whose edge lies at the zone-boundary point k = (0, 0.5, 0): 0.77 mₑ along b, 7.91 at 4° from a and 51 at 4° from the normal to the ab plane, with a harmonic mean of 2.09. Their density-of-states mass, with all bands and valleys, is 3.95 mₑ. At the edge's own wavevector, the next band lies 1.05 eV lower. Among the states within 0.1 eV of the edge, that vertical distance falls to about 0.96 eV."]}, "run_times": {"this_property": ["r²SCAN+rVV10 single point with band energies, 5 runs (8 atoms, 32 k-points): from 8 s (bands at 72 k-points) to 21 s (bands at 320 k-points) on 16 vCPUs (Intel Xeon), summing to 63 s.", "r²SCAN+rVV10 single point with band energies (8 atoms, 32 k-points, bands at 55 k-points): 17 s on 4 vCPUs (Intel Xeon).", "BoltzTraP2, band interpolation and Boltzmann transport (8 atoms, 2 bands, 624 irreducible k-points): 20 s on 4 vCPUs (AMD EPYC).", "Together these used 19 vCPU-minutes."]}}